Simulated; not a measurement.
{"formula": "BaIn2Te4", "space_group": "Cccm", "property": "band gap", "method": {"name": "HSE06, without phonons or spin–orbit coupling, but for the values that name the coupling", "program": "dft", "known_error": "In our tests on 150 semiconductors to which it gave 1 to 4 eV, HSE06 missed the measured gap by 0.3 eV on average, and was up to about 1 eV too narrow in ionic ones."}, "notes": ["The change that spin–orbit coupling makes to the gap is from HSE06 made self-consistent with it.", "In our tests on 16 gaps under 4 eV, HSE06 with the coupling was 0.2 eV narrower than measured on average, and it can be 1 eV narrower in an ionic crystal.", "Coordinates of k are in the reciprocal axes of the conventional cell."], "values": {"band_gap_eV": 1.66, "gap_type": "indirect", "valence_top_at": "Γ", "conduction_bottom_at": "zone-boundary point k = (0, 1, 0)", "least_direct_gap_eV": 1.84, "least_direct_gap_at": "zone-boundary point k = (0, 1, 0)", "band_gap_with_spin_orbit_eV": 1.4, "least_direct_gap_with_spin_orbit_eV": 1.73}, "structure": {"cell": {"a": 7.177, "b": 12.089, "c": 12.185}, "sites": [["Ba", "4a", 0, 0, 0.25], ["In", "8l", 0.0017, 0.2611, 0], ["Te", "8k", 0.25, 0.25, 0.1787], ["Te", "8l", 0.2343, 0.9284, 0]], "relaxed_in": "r²SCAN+rVV10", "starting_structure": "a calculated one from the Materials Project"}, "ground_state": {"method": "r²SCAN+rVV10", "program": "dft", "energy_above_hull_meV_per_atom": 0, "band_gap_eV": 1.25, "band_gap_with_spin_orbit_eV": 1.05, "magnetic_order": "none"}, "run_times": {"this_property": ["HSE06 single point with band energies (14 atoms, 32 k-points, bands at 1 k-point): 18 s on 32 vCPUs (AMD EPYC).", "HSE06 single point (14 atoms, 12 k-points): 21 s on 16 vCPUs (AMD EPYC).", "HSE06+SOC single point (14 atoms, 12 k-points): 52 s on 32 vCPUs (Intel Xeon).", "Together these used 43 vCPU-minutes."]}}